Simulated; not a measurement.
{"formula": "Y3Ni2Al7", "space_group": "R-3m", "property": "Bader charges", "method": {"name": "r²SCAN, with Bader's analysis of the density", "program": "our DFT code", "known_error": "In our tests on over 100 crystals, our DFT code's and VASP's mean charges of an element differed by 0.01 e in the median, and by about 0.3 e at most, in perchlorates, where our DFT code's match a calculation with all the electrons."}, "notes": ["Sites are numbered by element in the order of the structure's list, and are given only where an element's atoms differ by 0.05 e or more.", "A Bader charge is not an oxidation state: in a salt it's usually smaller, and in an alloy it also counts how the atoms share the space.", "Our own script averages the atoms' charges, and gives any maximum of the density on a bond between two like atoms of a non-metal or metalloid to those atoms.", "Electrons between the atoms, as in an electride, count as an atom's unless the density has a maximum there."], "values": {"mean_charges_e": {"Y": 1.48, "Ni": -2.75, "Al": 0.15}, "charges_of_unlike_sites_e": {"Y1": 1.66, "Y2": 1.39, "Al1": -0.67, "Al2": 0.29}, "mean_basin_volumes_Å3": {"Y": 16.6, "Ni": 24.7, "Al": 16.6}}, "structure": {"cell": {"a": 5.431, "c": 25.285}, "sites": [["Y", "3a", 0, 0, 0], ["Y", "6c", 0, 0, 0.1437], ["Ni", "6c", 0, 0, 0.3351], ["Al", "3b", 0, 0, 0.5], ["Al", "18h", 0.1644, 0.8356, 0.2584]], "relaxed_in": "r²SCAN", "starting_structure": "a calculated one from the Alexandria database"}, "ground_state": {"method": "r²SCAN", "program": "our DFT code", "energy_above_hull_meV_per_atom": 17, "magnetic_order": "none"}, "run_times": {"this_property": ["Our DFT code, r²SCAN single point with Bader charges (12 atoms, 500 k-points): 43 s on 4 vCPUs (AMD EPYC)."]}}